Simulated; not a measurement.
{"formula": "SrCu2Zn5", "space_group": "Immm", "property": "relaxed structure and formation energy", "method": {"name": "r²SCAN", "program": "dft", "known_error": "On alloys and other crystals with few anions or none in our tests, it missed measured formation enthalpies by 0.05 eV per atom and volumes by 1.5% on average. Its competing phases and elements may have used any of our builds. Put on one zero, their energies agreed within 0.13 meV per atom in nine of ten, but about one magnetic run in fifty ended in another state."}, "notes": ["A learned potential took the relaxation's first steps, and DFT finished it. No distortion of lower symmetry was looked for, except any that an order of spins or orbitals brings, so the crystal may be unstable against one.", "The hull is built from a list of measured and predicted phases of these elements, in the same method. Most of those were relaxed by a learned potential and then loosely by DFT, which in a few left the potential's cell as it was.", "In our tests the cohesive energies of 22 transition metals missed by 0.4 eV per atom on average, and a compound carries its elements' errors in proportion.", "The states at the Fermi level are averaged over about 0.1 eV.", "A label such as Zn1 counts that element's sites, in the structure's order.", "The formation energy is relative to fcc Sr (ferromagnetic in r²SCAN, unlike the real metal; the moments lower that metal by about 8 meV per Sr atom), fcc Cu and hcp Zn.", "Our list of phases has no other structure of this formula, so none was compared."], "values": {"formation_energy_eV_per_atom": -0.136, "energy_above_hull_meV_per_atom": 77, "cohesive_energy_eV_per_atom": 2.25, "band_gap_eV": 0.0, "states_at_fermi_level_per_eV_per_atom": 0.41, "unenhanced_sommerfeld_coefficient_mJ_per_K2_per_mol_of_atoms": 0.96, "density_g_per_cm3": 6.51, "volume_Å3_per_atom": 17.27, "magnetic_order": "none", "dimensions_of_bonding": 3, "is_polar": false, "nearest_neighbours_Å": {"Cu–Zn": 2.37, "Sr–Cu": 3.17}, "neighbours": {"Sr": "4 Cu at 3.17 Å and 14 Zn (8 at 3.38 and 6 at 3.57 Å)", "Cu": "7 Zn (1 at 2.37, 2 at 2.46 and 4 at 2.55 Å) and 2 Sr at 3.17 Å", "Zn1": "2 Cu at 2.37 Å (180° apart), 8 Zn at 2.82 Å and 2 Sr at 3.57 Å", "Zn2": "3 Cu (1 at 2.46 and 2 at 2.55 Å), 6 Zn at 2.60 to 3.00 Å and 3 Sr (2 at 3.38 and 1 at 3.57 Å)"}, "lowest_mixture_of_other_formulas": [{"formula": "SrCu2Zn3", "space_group": "Cmcm", "share_of_atoms": 0.5, "formation_energy_eV_per_atom": -0.209, "structure_is_from": "Alexandria"}, {"formula": "SrCu2Zn9", "space_group": "I4_1/amd", "share_of_atoms": 0.5, "formation_energy_eV_per_atom": -0.216, "structure_is_from": "Alexandria"}], "energy_above_that_mixture_meV_per_atom": 77}, "structure": {"cell": {"a": 4.016, "b": 7.134, "c": 9.644}, "sites": [["Sr", "2a", 0, 0, 0], ["Cu", "4j", 0.5, 0, 0.2541], ["Zn", "2d", 0.5, 0, 0.5], ["Zn", "8l", 0, 0.1824, 0.3445]], "relaxed_in": "r²SCAN", "before_relaxation": {"source": "a calculated one from the Alexandria database", "space_group": "Immm", "cell": {"a": 4.038, "b": 7.308, "c": 9.735}, "sites": [["Sr", "2a", 0, 0, 0], ["Cu", "4j", 0.5, 0, 0.2514], ["Zn", "2d", 0.5, 0, 0.5], ["Zn", "8l", 0, 0.1838, 0.3467]]}}, "notes_on_the_results": {"notes": ["No lower state came from starting with parallel spins."]}, "run_times": {"relaxation_and_ground_state": ["The learned potential PET-MAD, first guess at the structure, which DFT may not use (8 atoms): 11 s on 4 vCPUs (Intel Xeon).", "r²SCAN single point, 5 runs (8 atoms): from 7 s (288 k-points, light settings) to 16 s (640 k-points) on 4 vCPUs, summing to 52 s.", "r²SCAN relaxation, 2 runs (8 atoms, 7 steps): 10 s (288 k-points) and 15 s (640 k-points) on 16 vCPUs.", "r²SCAN single point with band energies (8 atoms, 320 k-points, bands at 244 k-points): 10 s on 16 vCPUs (AMD EPYC).", "Together these used 14 vCPU-minutes."]}}